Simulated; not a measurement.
{"formula": "Ba3Ag3Au", "space_group": "C2/m", "property": "Mössbauer parameters", "of": {"nucleus": "197Au"}, "method": {"name": "r²SCAN", "program": "dft", "known_error": "Those of linear gold(I) were 11 to 38% too small, and those of square-planar gold(III) up to 1.9 mm/s off, most of all where the measured one is near zero."}, "notes": ["Spin–orbit coupling is left out, which can move the gradients at and beside Au. In our tests it moved some heavy elements' by next to nothing, and Bi's in Bi₂Se₃ by over half.", "The line was fitted to shifts from −1.47 to +2.45 mm/s, so one outside that range may be further off."], "structure": {"cell": {"a": 12.172, "b": 4.745, "c": 17.22, "beta": 110.26}, "sites": [["Ba", "4i", 0.0265, 0, 0.2665], ["Ba", "4i", 0.1765, 0, 0.5779], ["Ba", "4i", 0.3249, 0, 0.9043], ["Ag", "4i", 0.0577, 0, 0.9438], ["Ag", "4i", 0.3216, 0, 0.2682], ["Ag", "4i", 0.4719, 0, 0.5771], ["Au", "4i", 0.3936, 0, 0.1258]], "relaxed_in": "r²SCAN", "starting_structure": "a calculated one from the Alexandria database"}, "values": {"sites": {"Au": {"isomer_shift_mm_per_s": null, "quadrupole_splitting_mm_per_s": 2.43, "Vzz_1e21_V_per_m2": 22.8, "asymmetry": 0.18, "Vzz_axis": "at 88° to its shortest bond (to Ag)"}}}, "ground_state": {"method": "r²SCAN", "program": "dft", "energy_above_hull_meV_per_atom": 26, "magnetic_order": "none"}, "notes_on_the_results": {"notes": ["The parameters are for atoms at rest. Velocities are for the γ ray of 77.3 keV. The splitting has the sign of eQVzz, for the ground level's tabulated quadrupole moment Q of +547 mb (Stone, IAEA, INDC(NDS)-0833, 2021).", "At Au the isomer shift comes out as +6.06 mm/s.", "By Löwdin's projections in the DFT code, Au's d orbitals hold 9.75 electrons, and dxy + dx²−y² − (dxz + dyz)/2 − dz² is 0.00, with z along the axis of Vzz. These counts move charge from anions to cations, so they compare only between sites with like neighbours, and to about 0.03 electron. A positive imbalance makes Vzz more positive, but uneven p orbitals, which aren't counted, often outweigh it.", "The isomer shift is against a source in Pt, from the density at the nucleus by a straight line that is fitted to the measured shifts of 12 sites. It misses those by nearly a fifth of their range, so the shift isn't given as a value."]}, "run_times": {"this_property": ["r²SCAN single point with electric field gradients (14 atoms, 432 k-points): 82 s on 16 vCPUs (Intel Xeon).", "r²SCAN single point with electric field gradients on a coarser k-mesh as a check (14 atoms, 225 k-points): 95 s on 4 vCPUs (Intel Xeon).", "r²SCAN single point (14 atoms, 225 k-points): 37 s on 16 vCPUs (AMD EPYC).", "Together these used 38 vCPU-minutes."]}}